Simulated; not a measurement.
{"formula": "La2InGa2", "space_group": "C2/m", "property": "orbital make-up of the electronic states", "method": {"name": "r²SCAN, with Löwdin's projections of the states", "program": "our DFT code", "known_error": "In our tests on 61 crystals, our DFT code and VASP agreed within 0.05 eV on a centre and 1 point on a share nine times in ten, but another choice of orbitals often changes a share by 10 to 60% of itself, and typically moves a centre by 0.1 eV, or by 0.3 for an early metal's d and 0.7 for a metal's p."}, "notes": ["Our DFT code projects the states on free atoms' orbitals, made orthogonal by Löwdin's method, and our own script averages over energy, so counts and shares are approximate.", "A shell's centre is the mean energy of the middle 80% of its filled states, over all its element's atoms, and its marks are the means around their 10% and 90% points. Its count includes its share of the bonds, so a formally empty shell has one too.", "Energies are from the Fermi level, and states are counted down to −12 eV, or −17 for La 5d, In 5s, In 5p, Ga 4s and Ga 4p. A shell may have gaps between its marks, so its centre is a mean and needn't be a level. Weight in a distant band can pull a mark far out, and the centre too.", "Densities of states are of both spins, and are converged to about 5%, except beside narrow peaks and in dips. Those at the Fermi level are averaged over about 0.1 eV, so beside a steep edge they take in its tail.", "The rest of the states lies in shells that aren't named, such as most elements' outer s, or in no orbital, as between the atoms. Most metals' empty p shells aren't projected on, so their neighbours' counts and shares take in part of that weight.", "The d shell of La is wide enough to take in part of the neighbours' states, so its weight in the filled states and at the Fermi level can be too high.", "The f shell of La is empty in the free atom, so its count is mixed in from other states, and its weight in the filled states and at the Fermi level depends much on the projection.", "These states are calculated without spin–orbit coupling, which would split In 5p.", "The remaining notes are on the crystal's structure and ground state.", "r²SCAN can give a metal moments that are too large, or that the real one lacks, and can choose the wrong order."], "caution": "The crystal's structure or ground state is in some doubt; see the notes after the results.", "structure": {"cell": {"a": 11.641, "b": 4.639, "c": 11.151, "beta": 118.26}, "sites": [["La", "4i", 0.0049, 0, 0.1809], ["La", "4i", 0.183, 0, 0.596], ["In", "4i", 0.2822, 0, 0.1479], ["Ga", "4i", 0.369, 0, 0.9399], ["Ga", "4i", 0.4804, 0, 0.6088]], "relaxed_in": "r²SCAN", "starting_structure": "a calculated one from the Alexandria database"}, "values": {"filled_shells": {"La 5d": {"electrons_per_atom": 2.1, "centre_eV": -1.77, "lower_mark_eV": -6.0, "upper_mark_eV": -0.4}, "La 4f": {"electrons_per_atom": 0.1, "centre_eV": -1.32, "lower_mark_eV": -4.2, "upper_mark_eV": -0.3}, "In 5s": {"electrons_per_atom": 1.0, "centre_eV": -6.03, "lower_mark_eV": -8.5, "upper_mark_eV": -3.0}, "In 5p": {"electrons_per_atom": 1.9, "centre_eV": -2.88, "lower_mark_eV": -7.1, "upper_mark_eV": -0.9}, "Ga 4s": {"electrons_per_atom": 1.1, "centre_eV": -6.25, "lower_mark_eV": -8.2, "upper_mark_eV": -3.1}, "Ga 4p": {"electrons_per_atom": 2.1, "centre_eV": -2.12, "lower_mark_eV": -5.9, "upper_mark_eV": -0.7}}, "states_at_the_fermi_level_per_eV_per_atom": 0.37, "mean_states_per_eV_per_atom_in_ranges_from_the_fermi_level": {"−1.5 to 0 eV": 0.68, "−0.3 to 0 eV": 0.32, "0 to 0.3 eV": 0.67, "0 to 1.5 eV": 0.79}, "shares_at_the_fermi_level_percent": {"La 5d": 60, "Ga 4p": 17, "In 5p": 8, "La 4f": 6, "Ga 4s": 3, "In 5s": 1, "the rest": 4}, "states_at_the_fermi_level_per_eV_per_atom_of_its_element": {"La 5d": 0.55, "La 4f": 0.052, "In 5s": 0.017, "In 5p": 0.15, "Ga 4s": 0.028, "Ga 4p": 0.16}}, "ground_state": {"method": "r²SCAN", "program": "our DFT code", "energy_above_hull_meV_per_atom": 61, "magnetic_order": "antiferromagnetic", "kind_of_order_is_decided_in_this_method": false}, "notes_on_the_results": {"notes": ["Within 1.5 eV of the Fermi level the density of states, per eV and atom and averaged over about 0.1 eV, is highest (1.33) at the upper end of that range. Within 1.5 eV of the Fermi level it is lowest (0.29) at −0.10 eV.", "The remaining notes are on the crystal's structure and ground state.", "Another structure of this formula, one from Alexandria in space group Cmmm, lies 37 meV per atom below the crystal.", "The magnetic order is undecided, since the lowest states are too close to rank with confidence."]}, "run_times": {"this_property": ["Our DFT code, r²SCAN single point with density of states (20 atoms, 192 k-points, 900-point k-mesh for the density of states, spin-polarised): 9.9 min on 16 vCPUs (Intel Xeon)."]}}